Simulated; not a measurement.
{"formula": "OsBe3", "space_group": "I4/mmm", "property": "effective masses", "method": {"name": "r²SCAN without spin–orbit coupling or phonons, as the bare bands' conductivity masses, averaged over each edge's carriers at 300 K", "program": "The DFT code and BoltzTraP2 26.3.1", "known_error": "Our tests don't cover masses that fail their checks, or that are from a gap under 0.1 eV."}, "notes": ["Carrier masses, by BoltzTraP2 on the DFT code's bands in r²SCAN without spin–orbit coupling, whose gap is 0.07 eV. They are averaged over the carriers in all of a band edge's valleys at 300 K, with one relaxation time. Below, k is in the reciprocal axes of the conventional cell. The figures in these notes are only a guide, and aren't given as values.", "The remaining notes are on the crystal's structure and ground state.", "In an intermetallic compound, boride, carbide or silicide of a transition metal, the gap in r²SCAN can be too wide as well as too narrow."], "caution": "Some of these results are doubtful; see the notes after them.", "structure": {"cell": {"a": 3.175, "c": 7.505}, "sites": [["Os", "2a", 0, 0, 0], ["Be", "2b", 0, 0, 0.5], ["Be", "4d", 0, 0.5, 0.25]], "relaxed_in": "r²SCAN", "starting_structure": "a calculated one, made by putting other elements into a structure from the Materials Project or the Crystallography Open Database and relaxing it with the learned potential PET-OMat"}, "values": {"electron_mass_mₑ": null, "hole_mass_mₑ": null}, "ground_state": {"method": "r²SCAN", "program": "dft", "energy_above_hull_meV_per_atom": 8, "magnetic_order": "none"}, "notes_on_the_results": {"notes": ["Electrons, whose edge lies at a point near k = (0.24, 0, 1): 0.58 mₑ in the ab plane and 0.30 along c, with a harmonic mean of 0.44. Their density-of-states mass, with all bands and valleys, is 1.18 mₑ. At the edge's own wavevector, the next band lies 2.76 eV higher. Among the states within 0.1 eV of the edge, that vertical distance falls to about 1.95 eV.", "Holes, whose edge lies at a point near k = (0.21, 0.21, 0): 0.35 mₑ in the ab plane and 0.27 along c, with a harmonic mean of 0.32. Their density-of-states mass, with all bands and valleys, is 0.92 mₑ. At the edge's own wavevector, the next band lies 3.41 eV lower. Among the states within 0.1 eV of the edge, that vertical distance falls to about 3.07 eV.", "With a gap under 0.1 eV the masses are unsure, since a slight error in the levels could close it, or change a light mass greatly.", "The remaining notes are on the crystal's structure and ground state.", "The crystal lies 8 meV per atom above another structure of this formula, one from our own calculations in space group Pmmn."]}, "run_times": {"this_property": ["r²SCAN single point with band energies, 5 runs (4 atoms, 576 k-points): from 3 s (bands at 248 k-points) to 4 s (bands at 320 k-points) on 4 vCPUs (AMD EPYC), summing to 19 s.", "BoltzTraP2, band interpolation and Boltzmann transport (4 atoms, 2 bands, 640 irreducible k-points): 12 s on 4 vCPUs (AMD EPYC).", "Together these used 2.1 vCPU-minutes."]}}